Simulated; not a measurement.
{"material": "ZrCo3B2", "space_group": "P6/mmm (191)", "method": "Plane-wave PAW DFT in our DFT code, on a perfect, fully ordered crystal, which may really be disordered, or stable only at another pressure or temperature. The main method, r²SCAN, relaxed it at 0 K within its space group, and searched its primitive cell for a lower electronic or magnetic state. Its Fermi surface is in r²SCAN, PBEsol, LAK (the meta-GGA of Lebeda, Aschebrock and Kümmel), HSE06 and r²SCAN with spin–orbit coupling, all from that structure and any moments, with no further search. Spin–orbit coupling is left out unless it's named. The interpolated bands were cut into sheets at a row of energies, for a thermal mean at 295 K, and Chambers's formula was summed over the electrons' semiclassical orbits on them, without magnetic breakdown. Except in any section on phonons, the scattering isn't calculated. Every state is assumed to have either the same mean free path λ or the same relaxation time, whose size then cancels from the weak-field Hall coefficient. In HSE06 and r²SCAN with spin–orbit coupling the sheets are the program's coarser ones, since the run with the usual ones failed. The Hall tensors for assumed scattering in HSE06 and r²SCAN with spin–orbit coupling, at 295 K, and any bands' parts of them, come instead from further runs, in which our own code summed the weak-field limit of Chambers's formula over the sheets' triangles, with no orbits. Those sheets were cut at the usual accuracy, though in r²SCAN with spin–orbit coupling without the program's optional refinement.", "definitions": "The Hall tensor R is that of E = (R B) × J, and is negative for electrons. Its mean is a third of its trace. The Hall density is 1/|eR|, from that mean, and counts the carriers only for a single round pocket. ρλ is the resistivity times an equal path, and its mean is that of the mean conductivity. The Hall mobility is the size of the mean R over the mean resistivity, so in an anisotropic metal it mixes directions. It's left out where the anisotropy is extreme, or puts it above the mobility for every choice of axes. The ballistic conductance is per area of the named plane. x lies along a, y in the plane of a and b, and z at right angles to both.", "tests": "Our tests, as shares of a Hall tensor's largest component (or of 0.5e-10 m³/C, if that is more), for assumed scattering: in the main method, finer meshes and sheets moved about 4,000 metals' tensors at 0 K by a median 0.3%, about one in 100 by over 10%, and the worst by 56%. Our own sum over the triangles stands in for the orbits where the usual sheets failed, where ρλ differs over tenfold between directions, or where the tensors at 0 and 295 K lie very far apart. In PBEsol, VASP with BoltzTraP2 repeated 131 cells of up to 8 atoms within a median 2.5% for equal paths and 5% for equal times, though a tenth were over about 20% off, and the worst 73%. The finer settings moved the mean transverse magnetoresistance at 100 T nm by a median 0.3% of itself and up to 20%, where it's over 0.001%. HSE06's k-mesh is twice as coarse as the others', and neither it nor the phonons' meshes were tested.", "lab_check": "Our Hall coefficients missed their lab check, which was fixed beforehand for equal paths. In 15 nonmagnetic compounds at room temperature, two of them silicides and none an aluminide, the main method's differed from the measured ones by a median 59%, with one sign wrong, and 5 of 14 elements' signs were wrong too. For equal times the compounds' differed by 57%, with no sign wrong. With the phonons' own scattering they differed by 39%, with no sign wrong, in the 14 that gave a value. Most of the measurements are of films or were read off figures, and three doubtful ones were left out. Other studies of three of our worst misses, which we looked for only afterwards, differ from those used by up to tenfold and lie nearer to ours, so these figures may overstate our errors up to twofold.", "doubts": ["Some of these results are doubtful; see the notes after them."], "with_the_phonons'_scattering": {"method": "The linearised Boltzmann equation was solved at 295 K, at each functional's own 0 K lattice and without spin–orbit coupling, with harmonic phonons and their couplings from density-functional perturbation theory. It leaves out thermal expansion, anharmonicity, defects and all other scattering. The mean free path is ρλ over the resistivity, averaged over three axes.", "no_result": {"r²SCAN": "Its harmonic phonons have imaginary modes, of up to 12i meV, beside which the scattering has no converged value."}}, "Hall_coefficient_at_295_K_for_assumed_scattering_1e-10_m3_C": {"r²SCAN": {"equal_mean_free_paths": {"field along a": 0.265, "field along c": -0.808, "mean": -0.093}, "equal_relaxation_times": {"field along a": 1.21, "field along c": -2.18, "mean": 0.083}}, "PBEsol": {"equal_mean_free_paths": {"field along a": 0.669, "field along c": -3.05, "mean": -0.569}, "equal_relaxation_times": {"field along a": 1.11, "field along c": -4.42, "mean": -0.733}}, "LAK": {"equal_mean_free_paths": {"field along a": 0.036, "field along c": 1.24, "mean": 0.437}, "equal_relaxation_times": {"field along a": 1.14, "field along c": -0.392, "mean": 0.628}}, "HSE06": {"equal_mean_free_paths": {"field along a": 0.286, "field along c": 1.4, "mean": 0.656}, "equal_relaxation_times": {"field along a": 0.532, "field along c": 0.055, "mean": 0.373}}, "r²SCAN with spin–orbit coupling": {"equal_mean_free_paths": {"field along a": 0.223, "field along c": -0.66, "mean": -0.071}, "equal_relaxation_times": {"field along a": 1.31, "field along c": -2.12, "mean": 0.169}}}, "its_mean_for_equal_paths": {"sign": "The methods disagree on its sign.", "range_across_methods_1e-10_m3_C": 1.23, "as_percent_of_their_mean_size": 340.0, "equal_times_give_the_opposite_sign_in": ["r²SCAN", "r²SCAN with spin–orbit coupling"]}, "from_that_mean": {"PBEsol": {"sign": "as of electrons", "Hall_density_1e22_per_cm3": 11.0, "Hall_density_per_atom": 1.11, "Hall_mobility_for_each_nm_of_path_cm2_V_s": 0.581}, "LAK": {"sign": "as of holes", "Hall_density_1e22_per_cm3": 14.3, "Hall_density_per_atom": 1.45, "Hall_mobility_for_each_nm_of_path_cm2_V_s": 0.386}, "HSE06": {"sign": "as of holes", "Hall_density_1e22_per_cm3": 9.52, "Hall_density_per_atom": 0.965}}, "by_band_in_r²SCAN_for_equal_paths": {"about": "The bands near the Fermi level, upwards in energy, but for those with next to no part. Two that a screw axis sticks together on a face of the zone count as one.", "bands": [{"percent_of_the_conductivity": 7.8, "part_of_the_mean_Hall_coefficient_1e-10_m3_C": 1.92}, {"percent_of_the_conductivity": 50.1, "part_of_the_mean_Hall_coefficient_1e-10_m3_C": -1.37}, {"percent_of_the_conductivity": 31.6, "part_of_the_mean_Hall_coefficient_1e-10_m3_C": 0.28}, {"percent_of_the_conductivity": 10.4, "part_of_the_mean_Hall_coefficient_1e-10_m3_C": -0.918}]}, "magnetoresistance": {"about": "The rise of the resistivity in a field, in % and to no finer than 0.001, for equal paths. It depends only on the field times the path. A mean is over fields and currents along x, y and z. These values have no lab check.", "transverse_mean": {"r²SCAN": {"100 T nm": 1.7, "1000 T nm": 42.0}, "PBEsol": {"100 T nm": 1.6, "1000 T nm": 39.0}, "LAK": {"100 T nm": 1.9, "1000 T nm": 43.0}, "HSE06": {"100 T nm": 2.0, "1000 T nm": 41.0}, "r²SCAN with spin–orbit coupling": {"100 T nm": 1.6, "1000 T nm": 41.0}}, "longitudinal_mean": {"r²SCAN": {"100 T nm": 1.0, "1000 T nm": 19.0}, "PBEsol": {"100 T nm": 0.91, "1000 T nm": 17.0}, "LAK": {"100 T nm": 1.1, "1000 T nm": 20.0}, "HSE06": {"100 T nm": 1.3, "1000 T nm": 20.0}, "r²SCAN with spin–orbit coupling": {"100 T nm": 0.93, "1000 T nm": 18.0}}, "in_r²SCAN_at_100_T_nm": {"field along x": {"current along x": 1.4, "current along y": 3.2, "current along z": 1.1}, "field along y": {"current along x": 3.2, "current along y": 1.4, "current along z": 1.1}, "field along z": {"current along x": 0.82, "current along y": 0.82, "current along z": 0.23}}}, "Fermi_surface": {"r²SCAN": {"rho_lambda_1e-16_ohm_m2": {"along a": 22.8, "along c": 5.03, "mean": 10.5}, "mean_speed_1e5_m_s": 4.58, "ballistic_conductance_1e15_S_m2": {"(0001)": 1.12, "(10-10)": 0.411, "(11-20)": 0.406, "(10-11)": 0.96}}, "PBEsol": {"rho_lambda_1e-16_ohm_m2": {"along a": 23.1, "along c": 4.55, "mean": 9.8}, "mean_speed_1e5_m_s": 4.31, "ballistic_conductance_1e15_S_m2": {"(0001)": 1.22, "(10-10)": 0.422, "(11-20)": 0.415, "(10-11)": 1.04}}, "LAK": {"rho_lambda_1e-16_ohm_m2": {"along a": 23.9, "along c": 5.53, "mean": 11.3}, "mean_speed_1e5_m_s": 4.76, "ballistic_conductance_1e15_S_m2": {"(0001)": 1.02, "(10-10)": 0.381, "(11-20)": 0.378, "(10-11)": 0.881}}, "HSE06": {"rho_lambda_1e-16_ohm_m2": {"along a": 28.6, "along c": 6.17, "mean": 12.9}, "mean_speed_1e5_m_s": 6.71, "ballistic_conductance_1e15_S_m2": {"(0001)": 0.906, "(10-10)": 0.32, "(11-20)": 0.318, "(10-11)": 0.781}}, "r²SCAN with spin–orbit coupling": {"rho_lambda_1e-16_ohm_m2": {"along a": 23.0, "along c": 5.03, "mean": 10.5}, "mean_speed_1e5_m_s": 4.53, "ballistic_conductance_1e15_S_m2": {"(0001)": 1.12, "(10-10)": 0.411, "(11-20)": 0.405, "(10-11)": 0.959}}}, "at_0_K": {"Hall_coefficient_1e-10_m3_C": {"r²SCAN": {"equal_mean_free_paths": {"field along a": 0.204, "field along c": -0.91, "mean": -0.167}, "equal_relaxation_times": {"field along a": 1.26, "field along c": -2.19, "mean": 0.111}}}, "largest_change_of_a_component_with_finer_meshes_and_sheets_in_r²SCAN": {"equal_mean_free_paths": {"1e-10_m3_C": 0.014, "percent_of_the_largest_component": 1.6}, "equal_relaxation_times": {"1e-10_m3_C": 0.006, "percent_of_the_largest_component": 0.3}}}, "copper_calculated_likewise": {"Hall_coefficient_at_295_K_1e-10_m3_C": {"with_the_phonons'_scattering": {"r²SCAN": -0.399, "PBEsol": -0.389, "RPBE": -0.477}, "equal_mean_free_paths": {"r²SCAN": -0.357, "PBEsol": -0.358, "LAK": -0.35, "HSE06": -0.375}, "equal_relaxation_times": {"r²SCAN": -0.452, "PBEsol": -0.453, "LAK": -0.444, "HSE06": -0.472}}, "transverse_magnetoresistance_at_100_T_nm_percent": {"r²SCAN": 0.027, "PBEsol": 0.027, "LAK": 0.027, "HSE06": 0.028}}, "structure_in_r²SCAN": {"conventional_cell": {"lengths_A": [4.8281, 4.8281, 3.0142], "angles_deg": [90.0, 90.0, 120.0]}, "primitive_vectors_A": [[4.8281, 0.0, 0.0], [-2.4141, 4.1813, 0.0], [0.0, 0.0, 3.0142]], "fractional_sites": [["Zr", 0.0, 0.0, 0.0], ["Co", 0.5, 0.0, 0.5], ["Co", 0.0, 0.5, 0.5], ["Co", 0.5, 0.5, 0.5], ["B", 0.3333, 0.6667, 0.0], ["B", 0.6667, 0.3333, 0.0]]}, "notes_on_the_results": {"doubts": ["In HSE06 the program warned of a possible lower state, with a gap or unpaired spins, though true metals can get that warning too. None was searched for.", "Its lattice has imaginary harmonic phonons at 295 K in r²SCAN, of up to 12i meV. Whether the real crystal keeps this structure wasn't calculated. In r²SCAN the program warned that its phonons hadn't converged with their meshes.", "The mean Hall coefficient's sign depends on the scattering: r²SCAN's for equal paths is the opposite of that for equal times, and so may be wrong.", "In r²SCAN its bands' parts of the mean Hall coefficient for equal paths nearly cancel, so unequal scattering could change even its sign.", "In r²SCAN its ρλ differs 4.5-fold between directions, so a polycrystal's Hall coefficient can lie far from this mean."]}, "run_times": ["r²SCAN relaxation of the crystal, with a search for lower electronic states, in our DFT code (6 atoms): 192 s on 32 vCPUs (Intel Xeon).", "r²SCAN Fermi sheets at 295 K, with their orbits in a magnetic field, in our DFT code (6 atoms): 840 s on 16 vCPUs (Intel Xeon).", "r²SCAN Fermi sheets at 0 K, with their orbits in a magnetic field, in our DFT code, 2 runs (6 atoms): 48 to 58 s each on 16 vCPUs (AMD EPYC, Intel Xeon).", "PBEsol Fermi sheets at 295 K, with their orbits in a magnetic field, in our DFT code (6 atoms): 392 s on 16 vCPUs (Intel Xeon).", "LAK Fermi sheets at 295 K, with their orbits in a magnetic field, in our DFT code (6 atoms): 216 s on 16 vCPUs (AMD EPYC).", "HSE06 Fermi sheets at 295 K, with their orbits in a magnetic field, in our DFT code, in which at least one calculation stopped for want of memory: 125 s on 16 vCPUs (Intel Xeon).", "HSE06 Fermi sheets at 295 K, with their orbits in a magnetic field, in our DFT code (6 atoms): 27 s on 16 vCPUs (AMD EPYC 9R45).", "r²SCAN with spin–orbit coupling Fermi sheets at 295 K, with their orbits in a magnetic field, in our DFT code, in which at least one calculation stopped for want of memory: 165 s on 16 vCPUs (Intel Xeon).", "r²SCAN with spin–orbit coupling Fermi sheets at 295 K, with their orbits in a magnetic field, in our DFT code (6 atoms): 52 s on 16 vCPUs (Intel Xeon).", "r²SCAN phonons and their Hall coefficient, in our DFT code (6 atoms): 10,917 s on 32 vCPUs (AMD EPYC 9755).", "HSE06 Fermi sheets at 295 K, for the sum over their triangles, in our DFT code, 2 runs (6 atoms): 32 to 305 s each on 16 vCPUs (AMD EPYC, Intel Xeon).", "r²SCAN with spin–orbit coupling Fermi sheets at 295 K, for the sum over their triangles, in our DFT code (6 atoms): 35 s on 16 vCPUs (AMD EPYC)."]}